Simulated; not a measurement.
{"formula": "MgPdAu", "space_group": "P6_3/mmc", "property": "Mössbauer parameters", "of": {"nucleus": "197Au"}, "method": {"name": "r²SCAN", "program": "dft", "known_error": "Those of linear gold(I) were 11 to 38% too small, and those of square-planar gold(III) up to 1.9 mm/s off, most of all where the measured one is near zero."}, "notes": ["Spin–orbit coupling is left out, which can move the gradients at and beside Au. In our tests it moved some heavy elements' by next to nothing, and Bi's in Bi₂Se₃ by over half.", "The line was fitted to shifts from −1.47 to +2.45 mm/s, so one outside that range may be further off."], "caution": "The crystal's structure or ground state is in some doubt; see the notes after the results.", "values": {"sites": {"Au": {"isomer_shift_mm_per_s": null, "quadrupole_splitting_mm_per_s": 1.38, "Vzz_1e21_V_per_m2": 13.0, "asymmetry": 0, "Vzz_axis": "along c (towards a neighbouring Mg)"}}}, "structure": {"cell": {"a": 4.514, "c": 5.582}, "sites": [["Mg", "2c", "1/3", "2/3", 0.25], ["Pd", "2a", 0, 0, 0], ["Au", "2d", "1/3", "2/3", 0.75]], "relaxed_in": "r²SCAN", "starting_structure": "a calculated one from the Alexandria database"}, "ground_state": {"method": "r²SCAN", "program": "dft", "energy_above_hull_meV_per_atom": 49, "magnetic_order": "none"}, "notes_on_the_results": {"notes": ["The parameters are for atoms at rest. Velocities are for the γ ray of 77.3 keV. The splitting has the sign of eQVzz, for the ground level's tabulated quadrupole moment Q of +547 mb (Stone, IAEA, INDC(NDS)-0833, 2021).", "At Au the isomer shift comes out as +4.05 mm/s.", "By Löwdin's projections in the DFT code, Au's d orbitals hold 9.83 electrons, and dxy + dx²−y² − (dxz + dyz)/2 − dz² is −0.01, with z along the axis of Vzz. These counts move charge from anions to cations, so they compare only between sites with like neighbours, and to about 0.03 electron. A positive imbalance makes Vzz more positive, but uneven p orbitals, which aren't counted, often outweigh it.", "The isomer shift is against a source in Pt, from the density at the nucleus by a straight line that is fitted to the measured shifts of 12 sites. It misses those by nearly a fifth of their range, so the shift isn't given as a value.", "The remaining notes are on the crystal's structure and ground state.", "Another structure of this formula, one from OQMD in space group Cm, lies 36 meV per atom below the crystal."]}, "run_times": {"this_property": ["r²SCAN single point with electric field gradients (6 atoms, 4,860 k-points): 46 s on 4 vCPUs (Intel Xeon).", "r²SCAN single point with electric field gradients on a coarser k-mesh as a check (6 atoms, 2,352 k-points): 30 s on 4 vCPUs (Intel Xeon).", "r²SCAN single point (6 atoms, 1,089 k-points): 20 s on 4 vCPUs (Intel Xeon).", "Together these used 6.4 vCPU-minutes."]}}